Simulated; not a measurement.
{"formula": "Pd2Pt5Cu", "space_group": "I4/mmm", "property": "orbital make-up of the electronic states", "method": {"name": "r²SCAN, with Löwdin's projections of the states", "program": "our DFT code", "known_error": "In our tests on 61 crystals, our DFT code and VASP agreed within 0.05 eV on a centre and 1 point on a share nine times in ten, but another choice of orbitals often changes a share by 10 to 60% of itself, and typically moves a centre by 0.1 eV, or by 0.3 for an early metal's d and 0.7 for a metal's p."}, "notes": ["Our DFT code projects the states on free atoms' orbitals, made orthogonal by Löwdin's method, and our own script averages over energy, so counts and shares are approximate.", "A shell's centre is the mean energy of the middle 80% of its filled states, over all its element's atoms, and its marks are the means around their 10% and 90% points. Its count includes its share of the bonds, so a formally empty shell has one too.", "Energies are from the Fermi level, and states are counted down to −12 eV. A shell may have gaps between its marks, so its centre is a mean and needn't be a level. Weight in a distant band can pull a mark far out, and the centre too.", "Densities of states are of both spins, and are converged to about 5%, except beside narrow peaks and in dips. Those at the Fermi level are averaged over about 0.1 eV, so beside a steep edge they take in its tail.", "The rest of the states lies in shells that aren't named, such as most elements' outer s, or in no orbital, as between the atoms. Most metals' empty p shells aren't projected on, so their neighbours' counts and shares take in part of that weight.", "These states are calculated without spin–orbit coupling, which would split Pt 5d."], "structure": {"cell": {"a": 3.876, "c": 15.698}, "sites": [["Pd", "4e", 0, 0, 0.2471], ["Pt", "2a", 0, 0, 0], ["Pt", "8g", 0, 0.5, 0.1215], ["Cu", "2b", 0, 0, 0.5]], "relaxed_in": "r²SCAN", "starting_structure": "a calculated one from the Alexandria database"}, "values": {"filled_shells": {"Pd 4d": {"electrons_per_atom": 9.3, "centre_eV": -2.72, "lower_mark_eV": -5.2, "upper_mark_eV": -0.5}, "Pt 5d": {"electrons_per_atom": 8.9, "centre_eV": -3.34, "lower_mark_eV": -5.8, "upper_mark_eV": -0.7}, "Cu 3d": {"electrons_per_atom": 9.7, "centre_eV": -2.21, "lower_mark_eV": -4.1, "upper_mark_eV": -0.8}}, "states_at_the_fermi_level_per_eV_per_atom": 1.06, "mean_states_per_eV_per_atom_in_ranges_from_the_fermi_level": {"−1.5 to 0 eV": 1.48, "−0.3 to 0 eV": 1.14, "0 to 0.3 eV": 1.0, "0 to 1.5 eV": 0.49}, "shares_at_the_fermi_level_percent": {"Pt 5d": 61, "Pd 4d": 26, "Cu 3d": 4, "the rest": 9}, "states_at_the_fermi_level_per_eV_per_atom_of_its_element": {"Pd 4d": 1.09, "Pt 5d": 1.04, "Cu 3d": 0.33}}, "ground_state": {"method": "r²SCAN", "program": "our DFT code", "energy_above_hull_meV_per_atom": 0, "magnetic_order": "none"}, "notes_on_the_results": {"notes": ["Within 1.5 eV of the Fermi level the density of states, per eV and atom and averaged over about 0.1 eV, is highest (1.90) at −0.60 eV. Within 1.5 eV of the Fermi level it is lowest (0.21) at +0.90 eV."]}, "run_times": {"this_property": ["Our DFT code, r²SCAN single point with density of states (8 atoms, 10×10×10 k-mesh, 18×18×18 k-mesh for the density of states): 30 s on 16 vCPUs (AMD EPYC)."]}}